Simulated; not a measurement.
{"formula": "MgCd3O4", "space_group": "Pmmm", "property": "lattice thermal conductivity", "of": {"temperature_K": 600}, "method": {"name": "the phonons' Boltzmann equation with three-phonon, four-phonon and isotope scattering, and wave-like tunnelling between branches, on forces from r²SCAN", "program": "The DFT code, phono3py 4.13 and FourPhonon 1.3, with our own scripts for the force constants", "known_error": "In our tests near 300 K, some in PBEsol, crystals that were too anharmonic for this method or had imaginary modes came out at 0.3 to 4 times the measured value."}, "notes": ["Mg and Cd are ordered here on sites with like surroundings, over which a real sample may mix them at random. The conductivity is the ordered model's. Scattering by disorder is left out, so the disordered alloy's may be several times lower, above all where it mixes unlike masses.", "An element's sites are numbered in the order in which the structure lists them.", "Wavevectors q are in the reciprocal axes of the conventional cell.", "The remaining notes are on the crystal's structure and ground state.", "The gap of an oxide of Zn, Cd, In or tetravalent Sn in r²SCAN is often half the real one."], "caution": "Some of these results are doubtful; see the notes after them.", "values": {"conductivity_W_per_m_K": null}, "structure": {"cell": {"a": 3.233, "b": 4.614, "c": 6.56}, "sites": [["Mg", "1a", 0, 0, 0], ["Cd", "1c", 0, 0, 0.5], ["Cd", "2t", 0.5, 0.5, 0.2448], ["O", "1e", 0, 0.5, 0], ["O", "1g", 0, 0.5, 0.5], ["O", "2s", 0.5, 0, 0.2247]], "relaxed_in": "r²SCAN", "starting_structure": "a calculated one from the Open Quantum Materials Database"}, "ground_state": {"method": "r²SCAN", "program": "dft", "energy_above_hull_meV_per_atom": 66, "magnetic_order": "none"}, "notes_on_the_results": {"notes": ["The conductivity isn't settled, since at 600 K the calculated widths of its phonons are on average 36.6% of their frequencies, counting none as over 100%, and we trust this perturbation theory only up to 8%. Without four-phonon scattering, whose calculated rates are unsure once they are so high, the mean width would be 17.5%. The fitted force constants give no imaginary phonon.", "The solution itself came to 1.26 W/(m K), as a mean over directions. That and the figures below may be far off, and count as no values. In our tests, crystals that were too anharmonic mostly came out at 0.4 to 0.9 times their measured conductivities, but CuI at 4 times. The force constants were fitted to the forces in 140 randomly displaced supercells, with Born charges found by perturbation theory with r²SCAN.", "By direction, the solution came to 1.24 W/(m K) along a, 1.40 along b and 1.15 along c.", "The heat capacity is 3.26 MJ/(m³ K). In displacements as large as classical thermal motion's, the cubic forces are 26% of the harmonic ones. The strongest bonds set that figure, which says little of a loosely held atom. Over all the modes, most of which carry little heat, the phonons' widths are on average 36.6% of their frequencies, and would be 17.5% without four-phonon scattering. Four-phonon collisions make 33% of the scattering of those that carry the heat.", "Half of the heat is carried by phonons below 44 cm⁻¹, and nine tenths below 330, in a spectrum that reaches 548. Half is carried by free paths of over 4.9 nm, in modes that hold 0.28% of the heat capacity. Half is carried by phonons that are faster than 2.8 km/s, and half by those that live longer than 2.0 ps. These medians follow whichever modes still carry the heat, so more scattering can raise them.", "By frequency, in steps of 50 cm⁻¹ from zero, the shares of the heat are 52, 14, 9, 4, 4, 4, 6 and 5%, with 3% above 400. By branch, counted from the lowest at each wavevector, the first 6 carry 17, 32, 17, 2, 1 and 2%, and the other 18 together 29%.", "These are the 8 modes with the largest shares of the heat on this mesh of 1,309 wavevectors, each with its number of equivalent wavevectors, its frequency, speed and lifetime, and their joint share: branch 2 at q = (0, 1/11, 0), ×2, 20 cm⁻¹, 2.9 km/s, 70 ps, 9.8%; branch 3 at q = (0, 0, 1/7), ×2, 42 cm⁻¹, 5.6 km/s, 12 ps, 7.1%; branch 1 at q = (0, 1/11, 0), ×2, 20 cm⁻¹, 2.9 km/s, 41 ps, 5.6%; branch 2 at q = (0, 0, 1/7), ×2, 22 cm⁻¹, 3.0 km/s, 32 ps, 5.3%; branch 3 at q = (1/17, 0, 0), ×2, 34 cm⁻¹, 5.5 km/s, 12 ps, 5.1%; branch 2 at q = (1/17, 0, 1/7), ×4, 28 cm⁻¹, 2.9 km/s, 9.8 ps, 2.3%; branch 2 at q = (0, 2/11, 0), ×2, 38 cm⁻¹, 2.7 km/s, 22 ps, 1.9%; branch 1 at q = (1/17, 0, 1/7), ×4, 28 cm⁻¹, 2.8 km/s, 7.0 ps, 1.6%. The modes nearest Γ also stand for the longer waves that the mesh misses, so their shares, and those of the lowest frequencies, depend on the mesh. The four-phonon rates are sampled at random, so the lifetime and share of a mode that is scattered mostly that way can be far off.", "It would be 72% higher without four-phonon scattering, the same with one isotope of each element, and the same by relaxation times, which treat every collision as resisting the flow. The rise without four-phonon scattering is more than those collisions' share suggests, partly since it rests on modes with little other scattering, which are sampled coarsely. Tunnelling between modes gives 43% of it, or 0.54 W/(m K), which is left out of the shares of the heat above. Our own correction for the longest sound waves, which phono3py's mesh samples poorly, gives 10% of the conductivity. In grains of 100 nm, whose walls scatter every phonon, it is 1.09 W/(m K), or 87% as much. That includes 0.54 W/(m K) of tunnelling, which was calculated again with the walls' scattering added to the modes' widths. Of the heat in those grains, tunnelling aside, half is carried below 79 cm⁻¹ and nine tenths below 352, and the lowest three branches carry 55%. With tunnelling, the conductivity within such a grain is 1.16 W/(m K) along a, 1.13 along b and 0.98 along c. Tunnelling isn't calculated again for the mean values without four-phonon scattering and with one isotope of each element, but is held at 0.54 W/(m K).", "By the fitted force constants, the lowest optical mode at Γ is 76 cm⁻¹, moving the atoms mostly along b, with 58% of its kinetic energy on O (55% on O1) and 40% on Mg; and the lowest mode of the waves that double the cell, at q = (0, 0, 1/2), is 63 cm⁻¹, moving the atoms mostly along a, with 95% of its kinetic energy on Cd (77% on Cd1 and 18% on Cd2). A mode can be low because its atoms are heavy, so these shares needn't show which atom is held most loosely.", "At 600 K its phonons are strongly damped. Heat then also shifts their frequencies, which is left out, and can change the value by a third or more.", "A separate calculation of its harmonic spectrum, by frozen waves, found no imaginary mode at its own wavevectors."]}, "run_times": {"this_property": ["Drawing of randomly displaced supercells: 1 s on 4 vCPUs (AMD EPYC).", "r²SCAN single point, 110 runs: from 11 s (24 atoms, 18 k-points) to 31 s (40 atoms, 12 k-points) on 4 vCPUs (AMD EPYC), summing to 36 min.", "r²SCAN single point, 34 runs: from 8 s (32 atoms, 24 k-points) to 18 s (40 atoms, 18 k-points) on 16 vCPUs (AMD EPYC), summing to 6.6 min.", "r²SCAN DFPT permittivity and Born charges with their ground state (8 atoms, 360 k-points, further k-points of its own for the field's response): 49 s on 16 vCPUs (AMD EPYC).", "phono3py and FourPhonon, phonon Boltzmann transport with three-phonon scattering and randomly sampled four-phonon processes, after a fit of force constants to given forces (8 atoms, 1,309 three-phonon q-points): 2.9 min on 16 vCPUs (AMD EPYC).", "Together these used 5.1 vCPU-hours."]}}